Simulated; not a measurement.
{"formula": "Li2BaTiS4", "space_group": "I-42m", "property": "refractive index and optical absorption", "method": {"name": "r²SCAN by independent particles, moved to HSE06's gap, without excitons, local fields, phonons or spin–orbit coupling", "program": "dft", "known_error": "In our tests on 54 crystals with direct gaps over 1.2 eV, it missed the refractive index measured below the gap by 3% on average, while Abbe numbers were about a quarter too high, and absorption near the edge was often only half the measured."}, "notes": ["The onsets share the error of HSE06's gap. In our tests on 150 semiconductors to which it gave 1 to 4 eV, HSE06 missed the measured gap by 0.3 eV on average, and was up to about 1 eV too narrow in ionic ones.", "Coordinates of k are in the reciprocal axes of the conventional cell.", "The remaining notes are on the crystal's structure and ground state.", "The gap in r²SCAN is typically 20 to 30% too narrow, by our tests."], "values": {"refractive_index_at_long_wavelengths": 2.23, "electronic_permittivity": 4.97, "refractive_index_at_589_nm": 2.36, "refractive_index_at_589_nm_by_polarisation": {"across c": 2.35, "along c": 2.38}, "birefringence_at_long_wavelengths": 0.018, "birefringence_at_589_nm": 0.027, "abbe_number": 12, "onset_of_direct_absorption_at_1_per_μm_eV": 3.23, "onset_above_band_gap_eV": 0.06, "onset_of_direct_absorption_at_10_per_μm_eV": 3.64, "direct_absorption_at_589_nm_per_μm": 0, "efficiency_of_an_ideal_solar_cell_0.5_μm_thick_by_direct_absorption_percent": 2.6}, "structure": {"cell": {"a": 6.698, "c": 8.232}, "sites": [["Li", "4d", 0, 0.5, 0.25], ["Ba", "2a", 0, 0, 0], ["Ti", "2b", 0, 0, 0.5], ["S", "8i", 0.1941, 0.1941, 0.3387]], "relaxed_in": "r²SCAN", "starting_structure": "a calculated one from the Alexandria database"}, "ground_state": {"method": "r²SCAN", "program": "dft", "energy_above_hull_meV_per_atom": 19, "magnetic_order": "none"}, "notes_on_the_results": {"notes": ["Every transition is moved up by 0.79 eV, which makes the least direct gap 3.19 eV, as in HSE06. The band gap in HSE06 is 3.17 eV, and without phonons nothing is absorbed between the two.", "The transition across r²SCAN's least direct gap, at the zone-boundary point k = (0, 0, 1), is weak: its Kane energy 2|p|²/m is 0.65 eV, as a mean over polarisations (0.00 across c and 1.9 along c). The first transition at that point whose mean Kane energy is 1 eV or more lies 0.39 eV higher.", "Some polarisation reaches 1 per μm at 3.19 eV, and at 3.47 eV all of them do, a spread of 0.28 eV. By axis, it is first reached at 3.47 eV across c and 3.19 eV along c.", "Up to 10 eV, the mean ε₂, smoothed by 0.1 eV, has peaks of 4.5 at 3.9 eV, 8.0 at 4.7 eV, 9.2 at 5.3 eV and 5.0 at 8.3 eV.", "Sunlight (AM1.5G) offers 1.1 mA/cm² above the band gap of 3.17 eV, of which a film 500 nm thick on a mirror, with no reflection at its front, absorbs 1.0. With only the radiative loss of a perfect absorber with that gap, a film's efficiency would be 2.6%."]}, "run_times": {"this_property": ["HSE06 single point with band energies (8 atoms, 75 k-points, bands at 5 k-points): 21 s on 16 vCPUs (Intel Xeon).", "r²SCAN single point with independent-particle optics (8 atoms, 5×5×5 k-mesh, 71 bands, k·p interpolation between the k-points): 30 s on 4 vCPUs (Intel Xeon).", "r²SCAN single point with independent-particle optics (8 atoms, 5×5×5 k-mesh, 1 k-point for the optics, 25 empty bands): 12 s on 4 vCPUs (Intel Xeon).", "Together these used 8.4 vCPU-minutes."]}}